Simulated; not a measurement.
{"formula": "NbV2Al", "space_group": "P4/mmm", "property": "plasma frequency and Fermi velocity", "method": {"name": "r²SCAN", "program": "The DFT code and BoltzTraP2 26.3.1", "known_error": "In our tests on 28 metals, its plasma frequencies missed the measured ones by 13% in the median and were mostly too high, most of all in the magnets Fe and FeSn, at 1.7 and 2.6 times the measured."}, "notes": ["BoltzTraP2 interpolated the bands from 165 irreducible k-points. The sums over the Fermi surface are at 300 K, without spin–orbit coupling. The plasma frequency is Drude's, unscreened. All electrons are taken to have one mean free path λ, which isn't calculated. Correlations that make electrons heavier are left out.", "These are the figures of the magnetic order that is given, and can change much with that order.", "The remaining notes are on the crystal's structure and ground state.", "r²SCAN can give a metal moments that are too large, or that the real one lacks, and can choose the wrong order.", "r²SCAN's large moments on V made several metals' volumes over 5% too large in our tests."], "values": {"plasma_frequency_eV": 2.75, "rms_fermi_velocity_1e5_m_per_s": 4.36, "resistivity_times_mean_free_path_1e-16_ohm_m2": 29.1, "lowest_plasma_frequency_eV": 2.56, "highest_plasma_frequency_eV": 3.1, "resistivity_times_mean_free_path_along_best_axis_1e-16_ohm_m2": 23.0, "resistivity_times_mean_free_path_along_worst_axis_1e-16_ohm_m2": 33.6}, "structure": {"cell": {"a": 4.342, "c": 3.293}, "sites": [["Nb", "1a", 0, 0, 0], ["V", "2e", 0, 0.5, 0.5], ["Al", "1c", 0.5, 0.5, 0]], "relaxed_in": "r²SCAN", "starting_structure": "a calculated one from the Alexandria database"}, "ground_state": {"method": "r²SCAN", "program": "dft", "energy_above_hull_meV_per_atom": 76, "magnetic_order": "antiferromagnetic"}, "notes_on_the_results": {"notes": ["The plasma frequency is 2.56 eV in the ab plane and 3.10 along c, with a root mean square of 2.75. On their own k-mesh, these sums have 0.24 states per eV and atom at the Fermi level.", "The resistivity times λ is 33.6 × 10⁻¹⁶ Ω m² in the ab plane and 23.0 along c, with a harmonic mean of 29.1.", "The remaining notes are on the crystal's structure and ground state.", "The crystal lies 76 meV per atom above another structure of this formula, one built by analogy with a form of Mn₂NbAl, in space group Fm-3m."]}, "run_times": {"this_property": ["r²SCAN single point with band energies, 3 runs (8 atoms, 720 k-points, spin-polarised): from 10 s (bands at 165 k-points) to 15 s (bands at 320 k-points) on 16 vCPUs (AMD EPYC), summing to 37 s.", "BoltzTraP2, band interpolation and Boltzmann transport, 2 runs (8 atoms, 8 bands): 5 s (72 irreducible k-points) and 6 s (165 irreducible k-points) on 4 vCPUs (AMD EPYC).", "Together these used 11 vCPU-minutes."]}}